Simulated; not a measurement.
{"formula": "RuRhPt", "space_group": "Imm2", "property": "Mössbauer parameters", "of": {"nucleus": "99Ru"}, "method": {"name": "r²SCAN", "program": "dft", "known_error": "In our tests its isomer shifts missed 11 measured ones by 0.06 mm/s on average, of a range of 1.9."}, "notes": ["The parameters are for atoms at rest. Velocities are for the γ ray of 89.4 keV. The coupling is eQVzz, for the excited level's tabulated quadrupole moment Q of +231 mb (Stone, IAEA, INDC(NDS)-0833, 2021).", "The isomer shift is against Ru metal, from the density at the nucleus by a straight line that is fitted to the measured shifts of 11 sites. Four of those are complex ions, which we calculated in salts of our own choice. We haven't compared this nucleus's calculated couplings with measured ones.", "Spin–orbit coupling is left out, which can move the gradients at and beside Pt. In our tests it moved some heavy elements' by next to nothing, and Bi's in Bi₂Se₃ by over half."], "structure": {"cell": {"a": 2.711, "b": 3.835, "c": 8.152}, "sites": [["Ru", "2a", 0, 0, 0], ["Rh", "2a", 0, 0, 0.3418], ["Pt", "2a", 0, 0, 0.6684]], "relaxed_in": "r²SCAN", "starting_structure": "a calculated one from the Alexandria database"}, "values": {"sites": {"Ru": {"isomer_shift_mm_per_s": -0.2, "quadrupole_coupling_mm_per_s": -0.09, "Vzz_1e21_V_per_m2": -1.21, "asymmetry": 0.33, "Vzz_axis": "along a (towards a neighbouring Ru)"}}}, "ground_state": {"method": "r²SCAN", "program": "dft", "energy_above_hull_meV_per_atom": 29, "magnetic_order": "none"}, "notes_on_the_results": {"notes": ["By Löwdin's projections, Ru's d orbitals hold 7.19 electrons, and dxy + dx²−y² − (dxz + dyz)/2 − dz² is −0.04, with z along the axis of Vzz. These counts move charge from anions to cations, so they compare only between sites with like neighbours, and to about 0.03 electron. A positive imbalance makes Vzz more positive, but uneven p orbitals, which aren't counted, often outweigh it."]}, "run_times": {"this_property": ["r²SCAN single point with electric field gradients (3 atoms, 24,000 k-points): 41 s on 16 vCPUs (Intel Xeon).", "r²SCAN single point with electric field gradients (3 atoms, 9,000 k-points): 69 s on 4 vCPUs (Intel Xeon).", "r²SCAN single point (3 atoms, 4,608 k-points): 79 s on 4 vCPUs (Intel Xeon).", "Together these used 21 vCPU-minutes."]}}